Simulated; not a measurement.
{"formula": "Zn4Te3Se", "space_group": "P-43m", "property": "self-trapping of a carrier as a small polaron", "of": {"carrier": "hole"}, "method": {"name": "r²SCAN+rVV10 supercell at one k-point, searched from several distortions in PBEsol, with the carrier's self-interaction avoided by taking its energy from an orbital of the distorted, neutral cell and its forces from a run with a twentieth of it", "program": "VASP 6.6.1, with our DFT code for the permittivities", "known_error": "In 34 cases in oxides and halides, of which only three were free holes, it agreed with measurement on whether a carrier traps itself."}, "notes": ["The values leave out spin–orbit coupling.", "The remaining notes are on the crystal's structure and ground state.", "The gap in r²SCAN+rVV10 is typically 20 to 30% too narrow, by our tests.", "With spin–orbit coupling a gap in r²SCAN+rVV10 is usually too narrow, so it needn't be nearer the real one than the gap without."], "structure": {"cell": {"a": 5.974}, "sites": [["Zn", "4e", 0.2406, 0.2406, 0.2406], ["Te", "3c", 0, 0.5, 0.5], ["Se", "1a", 0, 0, 0]], "relaxed_in": "r²SCAN+rVV10", "starting_structure": "an ordered model of a disordered alloy, made by putting other elements into a structure from the Materials Project or the Crystallography Open Database and relaxing it with the learned potential PET-OMat"}, "values": {"trapping_energy_eV": 0.0}, "ground_state": {"method": "r²SCAN+rVV10", "program": "our DFT code", "energy_above_hull_meV_per_atom": 18, "magnetic_order": "none"}, "notes_on_the_results": {"notes": ["The supercell has 48 atoms, and its images lie 10.3 Å apart. In that cell, at one mean-value k-point, away from Γ, VASP relaxed four starting distortions with PBEsol, in which none bound the hole, and then the likeliest of them with r²SCAN+rVV10. In r²SCAN+rVV10, at that k-point, the undistorted cell's highest filled orbital is 67% on Te, 23% on Zn and 10% on Se, counting only what lies within spheres about the atoms.", "No self-trapped hole was found. From the likeliest starting structure it spread too far to count as localised in both functionals, even when the forces that it exerts on the atoms were artificially increased. So the trapping energy is given as 0. A large polaron, wider than the cell, isn't ruled out.", "A starting distortion around a single atom was calculated for Te, Zn and Se. The valence-band top is mixed with Zn's 3d levels, which r²SCAN+rVV10 puts too high. That favours a free hole, so a hole that would trap itself may have been missed."]}, "run_times": {"this_property": ["Our DFT code, r²SCAN single point, 2 runs (8 atoms): 5 s (54 k-points) and 8 s (256 k-points) on 4 vCPUs (AMD EPYC 9R45).", "Our DFT code, r²SCAN single point with band energies, 2 runs (8 atoms, 54 k-points): 13 s (bands at 10 k-points) and 14 s (bands at 19 k-points) on 4 vCPUs (Intel Xeon Platinum 8488C).", "Our DFT code, r²SCAN DFPT Γ-point phonons, permittivity and Born charges with their ground state (8 atoms, 5×5×5 k-mesh, 5×5×5 k-mesh for the density and further k-points of its own for the field's response): 30 s on 16 vCPUs (AMD EPYC)."]}}